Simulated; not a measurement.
{"formula": "LaMg5Ni", "space_group": "Cmcm", "property": "relaxed structure and formation energy", "method": {"name": "r²SCAN", "program": "dft", "known_error": "On alloys and other crystals with few anions or none in our tests, it missed measured formation enthalpies by 0.05 eV per atom and volumes by 1.5% on average. Its competing phases and elements may have used any of our builds. Put on one zero, their energies agreed within 0.13 meV per atom in nine of ten, but about one magnetic run in fifty ended in another state."}, "notes": ["A learned potential took the relaxation's first steps, and DFT finished it. No distortion of lower symmetry was looked for, except any that an order of spins or orbitals brings, so the crystal may be unstable against one.", "The hull is built from a list of measured and predicted phases of these elements, in the same method. Most of those were relaxed by a learned potential and then loosely by DFT, which in a few left the potential's cell as it was.", "In our tests the cohesive energies of 22 transition metals missed by 0.4 eV per atom on average, and a compound carries its elements' errors in proportion.", "The states at the Fermi level are averaged over about 0.1 eV.", "A label such as Mg1 counts that element's sites, in the structure's order.", "The formation energy is relative to double hcp La, hcp Mg and ferromagnetic fcc Ni.", "Our list of phases has no other structure of this formula, so none was compared."], "structure": {"cell": {"a": 4.626, "b": 9.94, "c": 13.598}, "sites": [["La", "4c", 0, 0.1087, 0.25], ["Mg", "4a", 0, 0, 0], ["Mg", "8f", 0, 0.2871, 0.5758], ["Mg", "8f", 0, 0.4059, 0.1392], ["Ni", "4c", 0, 0.8428, 0.25]], "relaxed_in": "r²SCAN", "before_relaxation": {"source": "a guess, made by putting other elements into another crystal's structure, and relaxing or resizing it with learned potentials", "space_group": "Cmcm", "cell": {"a": 4.244, "b": 10.172, "c": 14.625}, "sites": [["La", "4c", 0, 0.1049, 0.25], ["Mg", "4a", 0, 0, 0], ["Mg", "8f", 0, 0.2982, 0.574], ["Mg", "8f", 0, 0.394, 0.1415], ["Ni", "4c", 0, 0.8066, 0.25]]}}, "values": {"formation_energy_eV_per_atom": -0.133, "energy_above_hull_meV_per_atom": 7, "cohesive_energy_eV_per_atom": 2.58, "band_gap_eV": 0.0, "states_at_fermi_level_per_eV_per_atom": 0.35, "unenhanced_sommerfeld_coefficient_mJ_per_K2_per_mol_of_atoms": 0.82, "density_g_per_cm3": 3.39, "volume_Å3_per_atom": 22.33, "magnetic_order": "none", "dimensions_of_bonding": 3, "is_polar": false, "nearest_neighbours_Å": {"La–Ni": 2.64, "Mg–Ni": 2.7, "Mg–Mg": 3.01}, "neighbours": {"La": "3 Ni (1 at 2.64 and 2 at 3.28 Å) and 12 Mg at 3.32 to 3.57 Å", "Mg1": "10 Mg (2 at 3.03, 4 at 3.13 and 4 at 3.30 Å) and 2 La at 3.57 Å", "Mg2": "1 Ni at 2.70 Å, 9 Mg at 3.03 to 3.30 Å and 2 La at 3.47 Å [cuboctahedron]", "Mg3": "2 Ni at 2.83 Å, 7 Mg at 3.01 to 3.17 Å and 3 La (1 at 3.32 and 2 at 3.42 Å)", "Ni": "3 La (1 at 2.64 and 2 at 3.28 Å) and 6 Mg (2 at 2.70 and 4 at 2.83 Å)"}, "lowest_mixture_of_other_formulas": [{"formula": "La2Mg17", "space_group": "P6_3/mmc", "share_of_atoms": 0.479, "formation_energy_eV_per_atom": -0.093, "structure_is_from": "the Materials Project"}, {"formula": "LaMg2Ni", "space_group": "Cmcm", "share_of_atoms": 0.37, "formation_energy_eV_per_atom": -0.208, "structure_is_from": "the Materials Project"}, {"formula": "Mg2Ni", "space_group": "P6_222", "share_of_atoms": 0.151, "formation_energy_eV_per_atom": -0.123, "structure_is_from": "the Materials Project"}], "energy_above_that_mixture_meV_per_atom": 7}, "notes_on_the_results": {"notes": ["No moments survive from a start with parallel spins."]}, "run_times": {"relaxation_and_ground_state": ["The learned potential PET-OMat, first guess at the structure, which DFT may not use (14 atoms): 7 s on 4 vCPUs (Intel Xeon).", "r²SCAN single point, 2 runs (14 atoms): 13 s (120 k-points, light settings) and 17 s (40 k-points, spin-polarised) on 4 vCPUs (AMD EPYC).", "r²SCAN single point, 2 runs (14 atoms): 11 s (288 k-points) and 11 s (120 k-points, spin-polarised, light settings) on 16 vCPUs (AMD EPYC).", "r²SCAN relaxation (14 atoms, 180 k-points, 7 steps): 18 s on 16 vCPUs (AMD EPYC).", "r²SCAN single point with band energies (14 atoms, 160 k-points, bands at 147 k-points): 19 s on 16 vCPUs (AMD EPYC).", "Together these used 18 vCPU-minutes."]}}